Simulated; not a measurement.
{"formula": "AuAsOS", "space_group": "P2_1", "property": "self-trapping of a carrier as a small polaron", "of": {"carrier": "hole"}, "method": {"name": "r²SCAN supercell at one k-point, searched from several distortions in PBEsol, with the carrier's self-interaction avoided by taking its energy from an orbital of the distorted, neutral cell and its forces from a run with a twentieth of it", "program": "VASP 6.6.1, with our DFT code for the permittivities", "known_error": "In 34 cases in oxides and halides, of which only three were free holes, it agreed with measurement on whether a carrier traps itself."}, "notes": ["Only a few of the crystal's bonds and sites were distorted, so a trap elsewhere isn't ruled out.", "The values leave out spin–orbit coupling.", "The remaining notes are on the crystal's structure and ground state.", "In our tests on compounds of Rh, Ir, Pd, Pt or Au with oxygen or a halogen, the gap in r²SCAN was typically 30 to 50% narrower than HSE06's, which may itself be too wide.", "With spin–orbit coupling a gap in r²SCAN is usually too narrow, so it needn't be nearer the real one than the gap without."], "caution": "The crystal's structure or ground state is in some doubt; see the notes after the results.", "values": {"trapping_energy_eV": 0.0}, "structure": {"cell": {"a": 6.607, "b": 4.559, "c": 12.325, "beta": 98.16}, "sites": [["Au", "2a", 0.0544, 0, 0.1866], ["Au", "2a", 0.3406, 0.2102, -0.0003], ["As", "2a", 0.0335, 0.7502, 0.5926], ["As", "2a", 0.452, 0.3899, 0.7046], ["O", "2a", 0.0804, -0.077, 0.466], ["O", "2a", 0.2971, 0.6286, 0.6151], ["S", "2a", 0.2229, 0.2003, 0.8141], ["S", "2a", 0.3598, 0.2465, 0.1874]], "relaxed_in": "r²SCAN", "starting_structure": "a calculated one from the Open Quantum Materials Database"}, "ground_state": {"method": "r²SCAN", "program": "our DFT code", "energy_above_hull_meV_per_atom": 65, "magnetic_order": "none"}, "notes_on_the_results": {"notes": ["The supercell has 64 atoms, and its images lie 11.3 Å apart. In that cell, at one mean-value k-point, away from Γ, VASP relaxed nine starting distortions with PBEsol, in which none bound the hole, and then the likeliest of them with r²SCAN. In r²SCAN, at that k-point, the undistorted cell's highest filled orbital is 64% on Au, 19% on S, 9% on As and 8% on O, counting only what lies within spheres about the atoms.", "No self-trapped hole was found. From the likeliest starting structure it spread too far to count as localised in both functionals, even when the forces that it exerts on the atoms were artificially increased. So the trapping energy is given as 0. A large polaron, wider than the cell, isn't ruled out.", "A starting distortion around a single atom was calculated for Au, S, O and As. A lower state may have been missed, since the starting structures covered one of the two sites of S and one of the two sites of O.", "The remaining notes are on the crystal's structure and ground state.", "The crystal's relaxation moved far from the starting structure."]}, "run_times": {"this_property": ["Our DFT code, r²SCAN single point (16 atoms, 32 k-points): 29 s on 4 vCPUs (Intel Xeon).", "Our DFT code, r²SCAN DFPT Γ-point phonons, permittivity and Born charges with their ground state (16 atoms, 40 k-points, further k-points of its own for the field's response): 53 s on 16 vCPUs (AMD EPYC)."]}}